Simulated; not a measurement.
{"formula": "ScVO4", "space_group": "I4_1/amd", "property": "point defect", "of": {"defect": "N on O's site"}, "method": {"name": "HSE06 supercell at one k-point, with the atoms relaxed from where r²SCAN left them after a search in PBEsol, and corrected for its size, with r²SCAN's changes of energy in a larger supercell of 192 atoms", "program": "VASP 6.6.1, with our DFT code for the band gap and the permittivities, and pydefect 0.10.1 for the correction", "known_error": "Only two deep acceptors' levels were checked, which were 0.06 and 0.13 eV deeper than measured; those tests had no larger supercell and no relaxation in the hybrid."}, "notes": ["Charges from +3 to −1 were calculated, in a supercell of 72 atoms whose images lie 9.6 Å apart. There, at one mean-value k-point, away from Γ, VASP relaxed 26 defect structures with PBEsol, and then, with r²SCAN, the best at each charge that the defect held. A relaxation stops, often at its first step in the second functional, once it is predicted to gain under 4 meV more in the first or 8 meV in the second, and that gain is counted. One that runs out of steps may have up to 50 meV left. The size correction (after Kumagai and Oba) uses a static permittivity of 13 to 28 by axis.", "In such a compound of V, HSE06's gap may be too wide as well as too narrow, and the levels' depths err with it.", "The remaining notes are on the crystal's structure and ground state.", "In our tests on thirteen oxides of pentavalent V, the gap in r²SCAN was from 13% narrower than the measured one to 30% wider, and more often wider."], "caution": "Some of these results are doubtful; see the notes after them.", "structure": {"origin_choice": 2, "cell": {"a": 6.781, "c": 6.116}, "sites": [["Sc", "4a", 0, 0.75, 0.125], ["V", "4b", 0, 0.25, 0.375], ["O", "16h", 0, 0.0571, 0.197]], "relaxed_in": "r²SCAN", "starting_structure": "a measured one from the Crystallography Open Database"}, "values": {"host_band_gap_eV": 4.24, "stable_charges": [3, 1, -1], "further_charges_may_be_stable": true, "transition_levels": [{"charges": "+3/+1", "above_valence_band_eV": 1.85, "below_conduction_band_eV": 2.39}, {"charges": "+1/-1", "above_valence_band_eV": 2.08, "below_conduction_band_eV": 2.16}]}, "ground_state": {"method": "r²SCAN", "program": "our DFT code", "energy_above_hull_meV_per_atom": 0, "magnetic_order": "none"}, "notes_on_the_results": {"notes": ["VASP then relaxed the perfect cell and six of the defect's structures in HSE06, on the same lattice. The perfect cell's atoms moved by up to 0.01 Å, which gained 0.13 eV, and the defect's structures were given the same moves beforehand. The valence-band top is the perfect cell's highest level, moved by r²SCAN's step from its k-point to the true top. The gap of 4.24 eV is HSE06's by our DFT code on r²SCAN's structure, plus the 0.08 eV by which relaxing widened it at the cell's k-point.", "With r²SCAN, VASP also relaxed the states that are stable or nearly so in a larger supercell, of 192 atoms whose images lie 13.6 Å apart, and corrected them likewise. That changed their energies by +0.07 eV at +3, +0.08 eV at +2, −0.02 eV at +1, 0.00 eV at 0 and +0.03 eV at −1. HSE06 wasn't run in that cell, and its energies at those charges are given the same changes.", "As the Fermi level rises through the gap, the defect's charge goes from +3 to +1, then −1. (+3/+1) lies 1.85 eV above the valence-band top and 2.39 eV below the conduction-band bottom. It takes more than one electron at once (negative U), and there the charge +2 lies 0.35 eV higher. (+1/−1) lies 2.08 eV above the valence-band top and 2.16 eV below the conduction-band bottom. It takes more than one electron at once (negative U), and there the charge 0 lies 0.11 eV higher.", "Counting from the valence-band top, the study from r²SCAN's energies, in HSE06's gap of 4.16 eV on r²SCAN's structure, has (+3/+1) at 1.58 eV; (+1/0) at 1.92 eV; (0/−1) at 1.98 eV.", "At a charge of −1, it has 1 V at 1.65 Å and 1 Sc at 2.12 Å, where O had 1 V at 1.69 Å and 1 Sc at 2.14 Å. At a charge of +1, it has 1 O at 1.44 Å, 1 V at 1.83 Å and 1 Sc at 2.32 Å, where O had 1 V at 1.69 Å and 1 Sc at 2.14 Å, and lies 0.5 Å off the site, and one O atom has moved 1.0 Å towards the defect's site. At a charge of +3, it has 2 O at 1.34 to 1.45 Å, where O had 1 V at 1.69 Å and 1 Sc at 2.14 Å (of which 1 Sc is now 3.98 Å away and 1 V is now 1.93 Å away), and lies 1.8 Å off the site, and 2 O atoms have moved 0.7 to 0.8 Å towards the defect's site.", "The defect's own relaxation in HSE06 gained 0.02 eV at +3, 0.02 eV at +2, 0.01 eV at +1, 0.01 eV at 0 and 0.01 eV at −1.", "The following capture's numbers are only for information, and aren't settled, since one of its two states isn't counted as stable. At a charge of 0 the defect can capture an electron from the conduction-band bottom, which frees 2.27 eV. The atoms then move, by 1.9 amu^½ Å in mass-weighted distance, and give 1.12 eV to phonons, so the emission peaks at 1.15 eV. Of that relaxation, 0.34 eV is the correction for the cell's size, mostly for the ions' polarisation beyond it. The motion and its forces are only those within the cell. By the forces that set off that motion, the phonons' mean energy is 79 meV, and so the Huang–Rhys factor is 14. That makes the band 0.70 eV wide at half its height in the cold, and 0.74 eV at 300 K. The two states' parabolas cross 0.29 eV up, which is the classical barrier to capture without light. Any error in HSE06's gap passes into these energies. This capture is at the level (0/−1), 1.98 eV above the valence-band top and 2.27 eV below the conduction-band bottom. That isn't among the levels above, since the state at a charge of 0 misses being stable by 0.11 eV where it comes nearest. In that state, with one unpaired electron and 68% of the atoms' spin on one N, it has 1 V at 1.77 Å and 1 Sc at 2.21 Å, where O had 1 V at 1.69 Å and 1 Sc at 2.14 Å.", "No charge more positive than +3 was calculated, though it may reach one, so a level may be missing. Only the nearest neighbours are listed, so longer bonds may be left out."]}, "run_times": {"this_property": ["Our DFT code, r²SCAN single point (12 atoms, 4×4×4 k-mesh): 4 s on 4 vCPUs (Intel Xeon).", "Our DFT code, HSE06 single point (12 atoms, 32 k-points): 7 s on 16 vCPUs (AMD EPYC).", "Our DFT code, r²SCAN single point with band energies (12 atoms, 5×5×5 k-mesh, bands at 4 k-points): 4 s on 4 vCPUs (Intel Xeon).", "Our DFT code, r²SCAN DFPT Γ-point phonons, permittivity and Born charges with their ground state (12 atoms, 4×4×4 k-mesh, further k-points of its own for the field's response): 4 s on one H100 GPU.", "pydefect, finite-size charge corrections, 43 runs: 2 to 5 s each on 4 vCPUs, summing to 1.8 min.", "Its runs, timed or not, include those on the perfect crystal, and the semilocal search for the defect's structures."]}}